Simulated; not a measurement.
{"formula": "CuHgPu2O8", "space_group": "P2/m", "property": "altermagnetism and spin splitting", "method": {"name": "r²SCAN+U (U = 1 eV on Pu)", "program": "dft", "known_error": "Its classing of a given order agreed with a second analysis for all 137 antiferromagnets in our tests, so it is as sure as the calculated order and structure."}, "notes": ["In the calculated order, spins are parallel out to 3.48 Å, and opposed in all of the Cu–Pu pairs at 3.68 Å and in none of the Pu–Pu pairs at 3.80 Å. The real crystal's pattern can be another.", "The values leave out spin–orbit coupling.", "The remaining notes are on the crystal's structure and ground state.", "r²SCAN binds monovalent Cu in oxides too weakly against divalent Cu and the metal, by about 0.1 eV for each Cu atom in our test against measurement. So it makes Cu₂O unstable against CuO and Cu, though the real one is stable.", "The moments on plutonium are the spins alone, without the orbital moment, which opposes the spin and is usually as large or larger. The real moments on plutonium, and their order, may be quite different, or they may vanish.", "An order of f orbitals can distort a crystal far more here than it really does.", "r²SCAN+U can choose the wrong magnetic order, or give one to a crystal that really has none."], "caution": "The crystal's structure or ground state is in some doubt; see the notes after the results.", "values": {"is_altermagnet": false, "largest_spin_moment_within_a_sphere_μB": 1.85}, "structure": {"cell": {"a": 4.698, "b": 7.287, "c": 4.76, "beta": 93.62}, "sites": [["Cu", "1a", 0, 0, 0], ["Hg", "1b", 0, 0.5, 0], ["Pu", "2l", 0.5, 0.2391, 0.5], ["O", "2m", 0.303, 0, 0.2738], ["O", "2n", 0.3252, 0.5, 0.2944], ["O", "4o", 0.223, 0.2264, 0.7534]], "relaxed_in": "r²SCAN+U (U = 1 eV on Pu)", "starting_structure": "a calculated one from the Alexandria database"}, "ground_state": {"method": "r²SCAN+U", "program": "dft", "energy_above_hull_meV_per_atom": 148, "magnetic_order": "antiferromagnetic"}, "notes_on_the_results": {"notes": ["It isn't an altermagnet, since a translation takes one spin's atoms to the other's, which makes the two spins' bands the same at every k-point. None of the orders that were searched is one.", "The remaining notes are on the crystal's structure and ground state.", "The crystal's relaxation began in space group Cmmm with 12 atoms in the primitive cell, and didn't keep that symmetry.", "The crystal has moments on Cu, which has no U, and in our tests on such compounds the gap in r²SCAN+U was typically a third of HSE06's."]}}